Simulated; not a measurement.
{"formula": "Ca3YAl8", "space_group": "R3m", "property": "plasma frequency and Fermi velocity", "method": {"name": "r²SCAN", "program": "The DFT code and BoltzTraP2 26.3.1", "known_error": "In our tests on 28 metals, its plasma frequencies missed the measured ones by 13% in the median and were mostly too high, most of all in the magnets Fe and FeSn, at 1.7 and 2.6 times the measured."}, "notes": ["BoltzTraP2 interpolated the bands from 663 irreducible k-points. The sums over the Fermi surface are at 300 K, without spin–orbit coupling. The plasma frequency is Drude's, unscreened. All electrons are taken to have one mean free path λ, which isn't calculated. Correlations that make electrons heavier are left out."], "values": {"plasma_frequency_eV": 4.75, "rms_fermi_velocity_1e5_m_per_s": 6.72, "resistivity_times_mean_free_path_1e-16_ohm_m2": 15.0, "lowest_plasma_frequency_eV": 4.46, "highest_plasma_frequency_eV": 4.88, "resistivity_times_mean_free_path_along_best_axis_1e-16_ohm_m2": 14.3, "resistivity_times_mean_free_path_along_worst_axis_1e-16_ohm_m2": 16.9}, "structure": {"cell": {"a": 5.619, "c": 27.489}, "sites": [["Ca", "3a", 0, 0, 0], ["Ca", "3a", 0, 0, 0.1245], ["Ca", "3a", 0, 0, 0.499], ["Y", "3a", 0, 0, 0.6245], ["Al", "3a", 0, 0, 0.312], ["Al", "3a", 0, 0, 0.8119], ["Al", "9b", 0.1662, 0.8338, 0.8964], ["Al", "9b", 0.1675, 0.8325, 0.3944]], "relaxed_in": "r²SCAN", "starting_structure": "a calculated one from the Alexandria database"}, "ground_state": {"method": "r²SCAN", "program": "dft", "energy_above_hull_meV_per_atom": 8, "magnetic_order": "none"}, "notes_on_the_results": {"notes": ["The plasma frequency is 4.88 eV in the ab plane and 4.46 along c, with a root mean square of 4.75. On their own k-mesh, these sums have 0.40 states per eV and atom at the Fermi level.", "The resistivity times λ is 14.3 × 10⁻¹⁶ Ω m² in the ab plane and 16.9 along c, with a harmonic mean of 15.0."]}, "run_times": {"this_property": ["r²SCAN single point with band energies (12 atoms, 196 k-points, bands at 42 k-points): 21 s on 4 vCPUs (AMD EPYC).", "r²SCAN single point with band energies, 6 runs (12 atoms, 196 k-points): from 10 s (bands at 98 k-points) to 21 s (bands at 663 k-points) on 16 vCPUs (AMD EPYC), summing to 92 s.", "BoltzTraP2, band interpolation and Boltzmann transport, 4 runs (12 atoms, 7 bands): from 5 s (42 irreducible k-points) to 10 s (663 irreducible k-points) on 4 vCPUs (AMD EPYC), summing to 28 s.", "Together these used 28 vCPU-minutes."]}}